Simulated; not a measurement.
{"formula": "Ru6AlSi5", "space_group": "Immm", "property": "surface energy and work function", "of": {"face": "(0 1 1)", "termination": "half a plane of Al, with Ru at 0.45 Å beneath it as cut"}, "method": {"name": "r²SCAN on a slab", "program": "dft", "known_error": "In our r²SCAN tests, work functions were 0.2 eV too low on average and up to 0.7 (37 faces of 16 crystals), and five elements' mean surface energies within 21% of measurement; compounds' are untested."}, "notes": ["The surface stress is rough: in our test on one face of a metal, it went from 0.8 to 1.9 N/m with the mesh and the thickness.", "The cut leaves half of one plane on each side, and a face that ends in a whole plane can have very different values.", "The cut breaks 28.3 Ru–Si (2.51 to 2.54 Å), 17.7 Ru–Ru (2.87 to 3.00 Å), 14.2 Ru–Al (2.55 to 2.57 Å) and 10.6 Al–Si (2.89 to 2.92 Å) bonds per nm², for the two new faces together.", "The slab is bare and stoichiometric. A learned potential (PET-OMat) chose its cut and starting positions, from which r²SCAN relaxed it. A reconstruction may have been missed, and no other thickness was tried."], "values": {"surface_energy_J_per_m2": 2.55, "work_function_eV": 4.31, "tensile_surface_stress_averaged_over_directions_N_per_m": 2.3, "outer_atoms_move_out_from_slab_middle_A": {"Al": -0.06}}, "structure": {"cell": {"a": 4.126, "b": 5.841, "c": 12.381}, "sites": [["Ru", "4g", 0, 0.2567, 0], ["Ru", "8l", 0, 0.2466, 0.3308], ["Al", "2b", 0, 0.5, 0.5], ["Si", "2c", 0.5, 0.5, 0], ["Si", "4i", 0, 0, 0.163], ["Si", "4j", 0.5, 0, 0.3325]], "relaxed_in": "r²SCAN", "starting_structure": "a guess, made by putting other elements into another crystal's structure, and relaxing or resizing it with learned potentials", "slab": {"atoms": 48, "thickness_A": 10.6, "surface_cell": {"a": 7.15, "b": 8.25, "gamma": 106.8}}}, "ground_state": {"method": "r²SCAN", "program": "dft", "energy_above_hull_meV_per_atom": 0, "magnetic_order": "none"}, "notes_on_the_results": {"notes": ["Another cut of this face gives 2.49 J/m², as the mean of its two sides.", "Another cut of this face gives 2.46 J/m², as the mean of its two sides."]}, "run_times": {"this_property": ["The learned potential PET-OMat, first guess at the structure, which DFT may not use (12 atoms): 12 s on 4 vCPUs (AMD EPYC).", "The learned potential PET-OMat, screening and relaxations of candidate slabs, 4 runs (at most 112 atoms): from 18 s (1 face) to 4.5 min (15 faces) on 16 vCPUs, summing to 6.2 min.", "r²SCAN relaxation in a fixed cell, 5 runs (cell with vacuum): from 22 s (24 atoms, 63 k-points, 5 steps) to 4.5 min (48 atoms, 30 k-points, 5 steps) on 16 vCPUs (Intel Xeon), summing to 8.0 min.", "r²SCAN single point, 9 runs: from 51 s (12 atoms, 1,600 k-points) to 2.2 min (48 atoms, 56 k-points, cell with vacuum) on 16 vCPUs (Intel Xeon), summing to 11 min.", "Together these used 6.8 vCPU-hours.", "These runs were for 5 cuts of its faces together."]}}